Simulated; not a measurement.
{"formula": "La3InB", "space_group": "Pm-3m", "property": "surface energy and work function", "of": {"face": "(1 1 0)", "termination": "half a plane of La, with LaInB at 1.89 Å beneath it as cut"}, "method": {"name": "r²SCAN on a slab", "program": "dft", "known_error": "In our r²SCAN tests, work functions were 0.2 eV too low on average and up to 0.7 (37 faces of 16 crystals), and five elements' mean surface energies within 21% of measurement; compounds' are untested."}, "notes": ["The surface stress is rough: in our test on one face of a metal, it went from 0.8 to 1.9 N/m with the mesh and the thickness.", "The cut leaves half of one plane on each side, and a face that ends in a whole plane can have very different values.", "The cut breaks 19.8 La–La (3.78 Å), 14.8 La–In (3.78 Å) and 4.9 La–B (2.67 Å) bonds per nm², for the two new faces together.", "The slab is bare and stoichiometric. A learned potential (PET-OMat) chose its cut and starting positions, from which r²SCAN relaxed it, with its middle held. A reconstruction may have been missed, and no other thickness was tried."], "values": {"surface_energy_J_per_m2": 0.79, "work_function_eV": 2.26, "tensile_surface_stress_averaged_over_directions_N_per_m": 0.8, "outer_atoms_move_out_from_slab_middle_A": {"La": -0.56}}, "structure": {"cell": {"a": 5.348}, "sites": [["La", "3c", 0, 0.5, 0.5], ["In", "1a", 0, 0, 0], ["B", "1b", 0.5, 0.5, 0.5]], "relaxed_in": "r²SCAN", "starting_structure": "a calculated one from the Materials Project", "slab": {"atoms": 20, "thickness_A": 15.1, "surface_cell": {"a": 5.35, "b": 7.56, "gamma": 90.0}}}, "ground_state": {"method": "r²SCAN", "program": "dft", "energy_above_hull_meV_per_atom": 196, "magnetic_order": "none"}, "run_times": {"this_property": ["The learned potential PET-OMat, first guess at the structure, which DFT may not use (5 atoms): 10 s on 4 vCPUs (AMD EPYC).", "The learned potential PET-OMat, screening and relaxations of candidate slabs, 3 runs (at most 112 atoms): from 43 s (1 face) to 3.1 min (7 faces) on 16 vCPUs (AMD EPYC), summing to 5.0 min.", "r²SCAN relaxation in a fixed cell, 4 runs (cell with vacuum): from 23 s (15 atoms, 49 k-points, 5 steps) to 1.7 min (50 atoms, 15 k-points, 8 steps) on 16 vCPUs (AMD EPYC), summing to 3.4 min.", "r²SCAN single point, 5 runs: from 18 s (15 atoms, 121 k-points, cell with vacuum) to 2.1 min (50 atoms, 40 k-points, cell with vacuum) on 16 vCPUs (AMD EPYC), summing to 4.7 min.", "r²SCAN single point, 3 runs (5 atoms): from 23 s (1,573 k-points) to 47 s (1,584 k-points) on 4 vCPUs (AMD EPYC), summing to 1.9 min.", "Together these used 3.7 vCPU-hours.", "These runs were for 4 cuts of its faces together."]}}